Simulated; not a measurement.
{"formula": "LaIn2Sn2", "space_group": "Cmcm", "property": "orbital make-up of the electronic states", "method": {"name": "r²SCAN, with Löwdin's projections of the states", "program": "our DFT code", "known_error": "In our tests on 61 crystals, our DFT code and VASP agreed within 0.05 eV on a centre and 1 point on a share nine times in ten, but another choice of orbitals often changes a share by 10 to 60% of itself, and typically moves a centre by 0.1 eV, or by 0.3 for an early metal's d and 0.7 for a metal's p."}, "notes": ["Our DFT code projects the states on free atoms' orbitals, made orthogonal by Löwdin's method, and our own script averages over energy, so counts and shares are approximate.", "A shell's centre is the mean energy of the middle 80% of its filled states, over all its element's atoms, and its marks are the means around their 10% and 90% points. Its count includes its share of the bonds, so a formally empty shell has one too.", "Energies are from the Fermi level, and states are counted down to −12 eV, or −17 for La 5d, In 5s, In 5p, Sn 5s and Sn 5p. A shell may have gaps between its marks, so its centre is a mean and needn't be a level. Weight in a distant band can pull a mark far out, and the centre too.", "Densities of states are of both spins, and are converged to about 5%, except beside narrow peaks and in dips. Those at the Fermi level are averaged over about 0.1 eV, so beside a steep edge they take in its tail.", "The rest of the states lies in shells that aren't named, such as most elements' outer s, or in no orbital, as between the atoms. Most metals' empty p shells aren't projected on, so their neighbours' counts and shares take in part of that weight.", "The d shell of La is wide enough to take in part of the neighbours' states, so its weight in the filled states and at the Fermi level can be too high.", "The f shell of La is empty in the free atom, so its count is mixed in from other states, and its weight in the filled states and at the Fermi level depends much on the projection.", "These states are calculated without spin–orbit coupling, which would split In 5p and Sn 5p.", "The remaining notes are on the crystal's structure and ground state.", "r²SCAN puts grey tin, the reference for Sn, about 0.1 eV per atom too far below white tin, the metal (against the real difference in Mehl et al., arXiv:2010.07168). So a metal's formation energy can be about 0.1 eV too high for each Sn atom, as our fit to measured intermetallics also finds, with a wide scatter. That changes its energy above the hull only where elemental Sn is a competing phase."], "structure": {"cell": {"a": 4.662, "b": 25.314, "c": 4.638}, "sites": [["La", "4c", 0, 0.1479, 0.25], ["In", "4c", 0, 0.5456, 0.25], ["In", "4c", 0, 0.9557, 0.25], ["Sn", "4c", 0, 0.3582, 0.25], ["Sn", "4c", 0, 0.7494, 0.25]], "relaxed_in": "r²SCAN", "starting_structure": "a calculated one from the Alexandria database"}, "values": {"filled_shells": {"La 5d": {"electrons_per_atom": 2.4, "centre_eV": -2.43, "lower_mark_eV": -6.9, "upper_mark_eV": -0.4}, "La 4f": {"electrons_per_atom": 0.2, "centre_eV": -1.18, "lower_mark_eV": -4.3, "upper_mark_eV": -0.1}, "In 5s": {"electrons_per_atom": 1.2, "centre_eV": -5.02, "lower_mark_eV": -8.6, "upper_mark_eV": -1.2}, "In 5p": {"electrons_per_atom": 1.8, "centre_eV": -3.52, "lower_mark_eV": -8.0, "upper_mark_eV": -0.7}, "Sn 5s": {"electrons_per_atom": 1.5, "centre_eV": -6.88, "lower_mark_eV": -8.9, "upper_mark_eV": -3.0}, "Sn 5p": {"electrons_per_atom": 2.4, "centre_eV": -2.33, "lower_mark_eV": -6.3, "upper_mark_eV": -0.5}}, "states_at_the_fermi_level_per_eV_per_atom": 0.6, "mean_states_per_eV_per_atom_in_ranges_from_the_fermi_level": {"−1.5 to 0 eV": 0.5, "−0.3 to 0 eV": 0.6, "0 to 0.3 eV": 0.56, "0 to 1.5 eV": 0.61}, "shares_at_the_fermi_level_percent": {"Sn 5p": 37, "La 5d": 22, "In 5p": 17, "In 5s": 11, "La 4f": 5, "Sn 5s": 4, "the rest": 4}, "states_at_the_fermi_level_per_eV_per_atom_of_its_element": {"La 5d": 0.66, "La 4f": 0.16, "In 5s": 0.17, "In 5p": 0.26, "Sn 5s": 0.06, "Sn 5p": 0.55}}, "ground_state": {"method": "r²SCAN", "program": "our DFT code", "energy_above_hull_meV_per_atom": 82, "magnetic_order": "none"}, "notes_on_the_results": {"notes": ["Within 1.5 eV of the Fermi level the density of states, per eV and atom and averaged over about 0.1 eV, is highest (0.85) at the upper end of that range. Within 1.5 eV of the Fermi level it is lowest (0.41) at −0.85 eV."]}, "run_times": {"this_property": ["Our DFT code, r²SCAN single point with density of states (10 atoms, 8×8×8 k-mesh, 14×14×14 k-mesh for the density of states): 64 s on 16 vCPUs (AMD EPYC)."]}}